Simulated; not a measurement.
{"formula": "Mo3FeB3", "space_group": "Cmcm", "property": "relaxed structure and formation energy", "method": {"name": "r²SCAN", "program": "dft", "known_error": "On magnetic metals in our tests, it missed measured formation enthalpies by 0.08 eV per atom and volumes by 2% on average. Its competing phases and elements may have used one too. Put on one zero, their energies agreed within 0.13 meV per atom in nine of ten, but about one magnetic run in fifty ended in another state."}, "notes": ["A learned potential took the relaxation's first steps, and DFT finished it. No distortion of lower symmetry was looked for, except any that an order of spins or orbitals brings, so the crystal may be unstable against one.", "The hull is built from a list of measured and predicted phases of these elements, in the same method. Most of those were relaxed by a learned potential and then loosely by DFT, which in a few left the potential's cell as it was.", "In our tests the cohesive energies of 22 transition metals missed by 0.4 eV per atom on average, and a compound carries its elements' errors in proportion.", "The states at the Fermi level are averaged over about 0.1 eV.", "A label such as Mo1 counts that element's sites, in the structure's order.", "The formation energy is relative to bcc Mo, ferromagnetic bcc Fe and α-rhombohedral B.", "Our list of phases has no other structure of this formula, so none was compared.", "r²SCAN puts the magnetic metals Cr, Fe and Co too low in energy beside many of their compounds, so one that has been made can seem unstable, most of all where that element is among its competing phases. In our tests, the formation energies of CoSb, Co₂P, Zr₂Co, HfCo₂, FeGe, FeSi and Cr₃Si lay about 0.1 to 0.2 eV per atom above measured ones, but those of Pt's alloys with Cr or Fe (CrPt₃, FePt, FePt₃ and Fe₃Pt) lay about as far below.", "r²SCAN can give a metal moments that are too large, or that the real one lacks, and can choose the wrong order."], "structure": {"cell": {"a": 3.13, "b": 8.494, "c": 10.877}, "sites": [["Mo", "4c", 0, 0.003, 0.25], ["Mo", "8f", 0, 0.2915, 0.1083], ["Fe", "4a", 0, 0, 0], ["B", "4c", 0, 0.7099, 0.25], ["B", "8f", 0, 0.4083, 0.6064]], "relaxed_in": "r²SCAN", "before_relaxation": {"source": "a calculated one, made by putting other elements into a structure from the Materials Project or the Crystallography Open Database and relaxing it with the learned potential PET-OMat", "space_group": "Cmcm", "cell": {"a": 3.137, "b": 8.533, "c": 10.807}, "sites": [["Mo", "4c", 0, 0.0002, 0.25], ["Mo", "8f", 0, 0.2886, 0.1073], ["Fe", "4a", 0, 0, 0], ["B", "4c", 0, 0.706, 0.25], ["B", "8f", 0, 0.4128, 0.6052]]}}, "values": {"formation_energy_eV_per_atom": -0.443, "energy_above_hull_meV_per_atom": 29, "cohesive_energy_eV_per_atom": 6.18, "band_gap_eV": 0.0, "states_at_fermi_level_per_eV_per_atom": 0.41, "unenhanced_sommerfeld_coefficient_mJ_per_K2_per_mol_of_atoms": 0.97, "density_g_per_cm3": 8.64, "volume_Å3_per_atom": 10.33, "magnetic_order": "ferromagnetic", "kind_of_order_is_decided_in_this_method": true, "net_moment_μB_per_formula_unit": 1.66, "dimensions_of_bonding": 3, "is_polar": false, "nearest_neighbours_Å": {"B–B": 1.86, "Fe–B": 2.1, "Mo–B": 2.3}, "neighbours": {"Mo1": "7 B (4 at 2.34, 2 at 2.35 and 1 at 2.49 Å), 2 Fe at 2.72 Å and 8 Mo (4 at 2.84, 2 at 2.90 and 2 at 3.13 Å)", "Mo2": "6 B at 2.30 to 2.55 Å, 3 Fe (2 at 2.64 and 1 at 2.74 Å) and 8 Mo at 2.84 to 3.13 Å", "Fe": "4 B at 2.10 Å and 8 Mo (4 at 2.64, 2 at 2.72 and 2 at 2.74 Å)", "B1": "2 B at 1.86 Å (115° apart) and 7 Mo (4 at 2.30, 2 at 2.35 and 1 at 2.49 Å)", "B2": "1 B at 1.86 Å, 2 Fe at 2.10 Å and 6 Mo at 2.31 to 2.55 Å"}, "shortest_distances_of_other_pairs_Å": {"Fe–Fe": 3.13}, "lowest_mixture_of_other_formulas": [{"formula": "Mo2FeB2", "space_group": "P4/mbm", "share_of_atoms": 0.714, "formation_energy_eV_per_atom": -0.451, "structure_is_from": "the Materials Project"}, {"formula": "MoB", "space_group": "I4_1/amd", "share_of_atoms": 0.286, "formation_energy_eV_per_atom": -0.525, "structure_is_from": "the Materials Project"}], "energy_above_that_mixture_meV_per_atom": 29}, "notes_on_the_results": {"notes": ["The relaxed crystal is itself among the listed phases, one built by analogy with a form of Mo₃NiB₃."]}, "run_times": {"relaxation_and_ground_state": ["The learned potential PET-OMat, first guess at the structure, which DFT may not use (14 atoms): 18 s on 4 vCPUs (AMD EPYC).", "r²SCAN single point, 2 runs (14 atoms): 14 s (300 k-points, light settings) and 15 s (80 k-points, spin-polarised) on 4 vCPUs (AMD EPYC).", "r²SCAN single point, 22 runs (spin-polarised): from 9 s (14 atoms, 320 k-points, light settings) to 1.8 min (28 atoms, 384 k-points) on 16 vCPUs (AMD EPYC), summing to 11 min.", "r²SCAN relaxation, 5 runs (spin-polarised): from 20 s (14 atoms, 288 k-points, 7 steps) to 78 s (28 atoms, 150 k-points, 4 steps) on 16 vCPUs (AMD EPYC), summing to 3.3 min.", "r²SCAN single point with band energies (14 atoms, 768 k-points, bands at 269 k-points, spin-polarised): 35 s on 16 vCPUs (AMD EPYC).", "Together these used 4.0 vCPU-hours."]}}